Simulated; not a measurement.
{"step": "Al(CH3CH(CH2)CH3)F2* → AlF2* + CH3CH(CH2)CH3*", "abbreviations": {"CH3CH(CH2)CH3": "isobutyl, C4H9"}, "face": "RuAl(100)", "about": "Part of a network of reactions for the thermal atomic layer deposition of RuAl on itself. The slab was cut from the crystal at rev-vdW-DF2's lattice (a = 2.993 Å), and is 8.8 Å thick, with its lowest 57% of atoms held and Al outermost. In rev-vdW-DF2 it had the lowest surface energy of 8 endings of 5 low-index faces that aren't polar, each in its smallest cell, at chemical potentials midway between those of the film's equilibria with its two neighbouring solids. In rev-vdW-DF2's tests of this slab with Cl, CO and an adatom, a finer k-mesh than the energies' moved an energy of adsorption by up to 0.02 eV (0.9%), a wider cell (where the site was the same) by 0.02 eV (0.9%), and more held layers by 0.02 eV (1.2%), where the percentages are of those energies' mean size.", "method": "Plane-wave PAW DFT in our DFT code. rev-vdW-DF2 made the structures and vibrations, from starts that learned potentials proposed, and r²SCAN+rVV10, optB88-vdW and RPBE are single points on those structures. optB88-vdW is close kin to rev-vdW-DF2, so their agreement shows little, and RPBE has no dispersion, so it binds large fragments too weakly. A star marks what is adsorbed. Each fragment is alone in its cell on a clean face, where a film that grows is crowded and rough. Energies are electronic, with no zero-point energy unless they say so. The slab is Al48Ru36, with its lowest 48 atoms held, in a cell of 1.07 nm² by 27.5 Å, with a dipole correction. Its k-mesh is 2×2 shifted for structures and 3×3 for energies, which are extrapolated from a Gaussian smearing of 0.2 eV. Each energy had a search for lower electronic states. rev-vdW-DF2's also tested for a magnet, and the other methods have spin only where it found one. Wavenumbers are with the slab held still, so by the reduced mass the stretch of a bond to one of its atoms is too low, by up to about half where that atom is much the lighter. Reactants and products are each at their lowest found, and apart, from runs that aren't among those timed here. Free molecules and solids were relaxed in rev-vdW-DF2 too, in cells and meshes of their own, and each method has one cutoff for them and the slab. Atoms count as bonded within 1.22 times the sum of their covalent radii plus 0.1 Å, and hollows of different stacking aren't told apart.", "search": "The learned potential PET-MAD began 18 scans and 40 guesses with the bonds half made, and refined the lowest, which it also tried at 24 other places. Another learned potential climbed from 32 copies of the lowest tops. DFT tried 2 of the lowest paths, and a lower one may exist. Moves between sites and conformers are taken to be faster than the step. One calculator jumped between all these structures, which is the likely cause of any warning on its trajectory's energy.", "known_errors": ["Against 15 barriers of small molecules on Ru, Rh, Ir and NiAl, derived from measurements (three are those of functionals that match molecular beams, one of them RPBE), the mean absolute error was 0.41 eV (46% of the mean size) in rev-vdW-DF2, 0.50 (55%) in r²SCAN+rVV10, 0.35 (39%) in optB88-vdW and 0.16 (18%) in RPBE. On average rev-vdW-DF2 put the 7 from the gas 0.56 eV (77%) too low, the 5 splittings on the surface 0.29 eV (31%) too low and the 3 recombinations 0.28 eV (22%) too high. In rev-vdW-DF2, 29 differences between them of over 0.2 eV (0.87 on average) were 58% off, and 86% had the right sign. So rev-vdW-DF2 missed our pass mark (0.2 eV and 25%, with differences under 50% off and 85% right in sign). RPBE met it. Trends between faces are barely tested. No measured case had a halogen, a precursor or a large ligand, or was on Mo or a silicide.", "In all 26 whole reactions that were checked against tabulated enthalpies (of metal halides, carbonyls and RuO₄), all four methods put the way from the gaseous precursor to the film too far uphill, by a mean 1.6 to 1.9 eV a molecule (47% to 57% of the mean size). Their spread doesn't show this error, and how it's shared among the steps is unknown.", "A random 162 steps were searched again on PET-MAD alone, about three times as hard and from another seed. In rev-vdW-DF2 its top was over 0.1 eV lower (about 14% of a typical barrier) in 24, and that much higher in 11. Only 10 of the lower ones were converged saddles that lead to the products, and those were at most 0.5 eV lower.", "As a test of the program alone, VASP made r²SCAN+rVV10 single points on the same structures for 1099 steps of smaller fragments without spin. Its barriers differed from our DFT code's by a mean 0.004 eV (0.6% of their mean size), and by at most 0.03."], "outcome": "The top is a saddle that was converged on DFT's forces, with a negative curvature along its mode. DFT relaxations from its two sides gave the structures before and after it. Those could stop at 0.05 eV/Å, so either may be a shelf and no true minimum.", "top_above_the_reactants_eV": {"rev-vdW-DF2": 1.18, "r²SCAN+rVV10": 1.71, "optB88-vdW": 1.09, "RPBE": 1.32, "range": "0.62 eV, 47% of their mean size (0.62 eV without RPBE)"}, "top_above_the_free_molecule_eV": {"rev-vdW-DF2": -1.41, "r²SCAN+rVV10": -1.16, "optB88-vdW": -1.6, "RPBE": -0.28, "range": "1.32 eV, 119% of their mean size (0.44 eV without RPBE)", "signs": "agree"}, "reaction_energy_eV": {"rev-vdW-DF2": 0.78, "r²SCAN+rVV10": 1.2, "optB88-vdW": 0.76, "RPBE": 0.77, "range": "0.44 eV, 50% of their mean size (0.44 eV without RPBE)", "signs": "agree"}, "rates": {"about": "By transition-state theory, at kT/h over the highest in free energy of the top and the two sides, with no tunnelling, diffusion or count of equivalent paths. Where two fragments meet, a constant is per site, and is to be multiplied by both coverages. The adsorbate's atoms vibrate harmonically on a rigid slab, with imaginary modes and those under 50 cm⁻¹ raised to that, which understates the entropy of what is loosely bound.", "°C": [200, 300, 400], "forward": {"rev-vdW-DF2_zero_point_change_to_the_top_eV": -0.07, "rev-vdW-DF2_prefactor_over_the_top_at_300_°C_per_s": "6.6e+12", "log10_rate_constant_per_s": {"rev-vdW-DF2": [1.0, 3.1, 4.6], "r²SCAN+rVV10": [-4.7, -1.6, 0.6], "optB88-vdW": [1.9, 3.9, 5.3], "RPBE": [-0.5, 1.8, 3.5], "range": [6.6, 5.5, 4.7], "range_without_RPBE": [6.6, 5.5, 4.7]}}, "backward": {"rev-vdW-DF2_zero_point_change_to_the_top_eV": -0.02, "rev-vdW-DF2_prefactor_over_the_top_at_300_°C_per_s": "1.4e+12", "log10_rate_constant_per_s": {"rev-vdW-DF2": [8.0, 8.8, 9.3], "r²SCAN+rVV10": [6.9, 7.8, 8.5], "optB88-vdW": [8.7, 9.3, 9.8], "RPBE": [6.4, 7.4, 8.1], "range": [2.3, 1.9, 1.7], "range_without_RPBE": [1.8, 1.5, 1.3]}}, "from_the_gas": {"about": "Of an ideal gas that is trapped at every collision, and then either leaves or takes this step, on 15 sites a nm².", "collisions_per_site_and_s_at_10_Pa": [7300.0, 6600.0, 6100.0], "log10_chance_per_collision": {"rev-vdW-DF2": [0.0, 0.0, 0.0], "r²SCAN+rVV10": [0.0, 0.0, 0.0], "optB88-vdW": [0.0, 0.0, 0.0], "RPBE": [-2.4, -2.9, -3.2], "range": [2.4, 2.9, 3.2], "range_without_RPBE": [0.0, 0.0, 0.0]}}}, "in_rev-vdW-DF2": {"apart": {"Al(CH3CH(CH2)CH3)F2*": "Al to 4 Al and 1 Ru; F to 1 Al (×2)", "AlF2*": "Al to 4 Al; F to 1 Al (×2)", "CH3CH(CH2)CH3*": "C to 1 Al"}, "along_the_path": {"before": {"eV_against_the_top_on_the_structures_mesh": -1.21, "parting_Al1–C2_Å": 1.98, "bonded": "Al to 4 Al and 1 Ru; F to 1 Al (×2)"}, "top": {"eV_against_the_top_on_the_structures_mesh": 0.0, "parting_Al1–C2_Å": 3.43, "bonded": "C to 1 Al; F to 1 Al (×2)"}, "after": {"eV_against_the_top_on_the_structures_mesh": -0.38, "parting_Al1–C2_Å": 5.03, "bonded": "Al to 4 Al; C to 1 Al; F to 1 Al (×2)"}}, "at_the_top": {"bonds_to_the_slab_Å": {"C2–Al(s)": [2.06], "F15–Al(s)": [1.86], "F16–Al(s)": [1.85]}, "own_bonds_Å": {"C2–C5": 1.53, "C5–C7": 1.53, "C5–C11": 1.53, "Al1–F15": 1.92, "Al1–F16": 1.88}, "bader_charge_e": -1.85, "bader_charges_e": {"Al1": 0.99, "C2": -0.61, "C5": 0.08, "C7": 0.03, "C11": 0.02, "F15": -0.98, "F16": -1.0}, "work_function_eV": {"clean": 3.36, "with_it": 3.87}, "largest_move_of_a_slab_atom_Å": 0.31, "wavenumbers_cm-1": "57i 44 71 90 99 112 130 149 163 220 232 234 302 311 330 346 360 394 411 544 583 802 873 932 938 979 1031 1119 1153 1159 1247 1258 1340 1355 1365 1423 1428 1441 1444 2498 2839 2894 2916 2925 2978 2987 2992 2998", "structure_Å": "Al1 0.00 0.00 2.92; C2 0.89 -3.25 2.28; H3 0.17 -4.10 2.30; H4 0.47 -2.51 2.98; C5 2.23 -3.72 2.85; H6 2.85 -4.19 2.02; C7 2.08 -4.85 3.88; H8 1.56 -5.71 3.44; H9 1.49 -4.50 4.74; H10 3.06 -5.19 4.25; C11 3.07 -2.57 3.40; H12 4.06 -2.92 3.73; H13 3.21 -1.78 2.64; H14 2.56 -2.11 4.26; F15 -1.52 -0.75 2.01; F16 -0.21 1.59 1.94; Al(s) 0.82 -2.67 0.31; Al(s) -1.70 -0.95 0.17; Al(s) -0.05 1.55 0.10"}}, "notes": ["No barrier was sought between the gas and its adsorbed state."], "run_times": ["a search for a fragment's poses with the learned potential PET-MAD (100 atoms): 622 s on 16 vCPUs (Intel Xeon).", "a search for a step's saddles with the learned potential PET-MAD (100 atoms): 1,395 s on 16 vCPUs (AMD EPYC).", "rev-vdW-DF2 search for a saddle and its ends in our DFT code, with the learned potential PET-MAD choosing the steps, 2 runs (100 atoms): 695 to 1,402 s each on 16 vCPUs (AMD EPYC, Intel Xeon).", "rev-vdW-DF2 relaxation of a slab in our DFT code (84 atoms): 28 s on 16 vCPUs (AMD EPYC).", "rev-vdW-DF2 single point on a slab in our DFT code, with a search for lower electronic states, 3 runs (84 to 100 atoms): 16 to 290 s each on 16 vCPUs (AMD EPYC).", "r²SCAN+rVV10 single point on a slab in our DFT code, with a search for lower electronic states, 2 runs (84 to 100 atoms): 105 to 171 s each on 16 vCPUs (AMD EPYC).", "optB88-vdW single point on a slab in our DFT code, with a search for lower electronic states, 2 runs (84 to 100 atoms): 30 to 52 s each on 16 vCPUs (AMD EPYC).", "RPBE single point on a slab in our DFT code, with a search for lower electronic states, 2 runs (84 to 100 atoms): 25 to 37 s each on 16 vCPUs (AMD EPYC).", "searches for saddles and their ends with a learned potential, and not DFT (100 atoms): 28 s on one shared H100.", "rev-vdW-DF2 force constants of an adsorbate by finite differences in our DFT code, 3 runs (100 atoms): 383 to 769 s each on 16 vCPUs (AMD EPYC, Intel Xeon)."]}